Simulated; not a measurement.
{"subject": "A step of wet etching: the Si–Si bond of SiH₂(SiH₃)–SiH₃, attacked in water by ClO⁻, as an oxidant, with 3 further water molecules", "context": "The cluster is a free molecule that stands for one site of silicon, with no lattice to hold it. The etchant is met in alkaline hypochlorite. Clusters and etchants are crossed systematically, so this needn't be a workable etch, and one step's rate isn't a film's etch rate.", "cluster_smiles": "[SiH3][SiH2:1][SiH3:2]", "etchant_smiles": "[O-:3][Cl:4]", "numbered_atoms": "1 is the centre, 2 leaves it, and 3 or an atom like it attacks, and parts from 4. Protons on N, O, S and halogens are free to move, so the names are of the starting forms.", "total_charge": -1, "method": {"search": "A learned potential (OrbMol-v2), with a correction for the solvent that we fitted to DFT, searched at random for the complexes, intermediates and saddles, with protons passing directly or by way of the other molecules. It kept only paths on which the named etchant breaks the named bond, though a water may bind the centre too, and which leave the cluster's other bonds whole. So an attack by another of the molecules, on another bond or on a capping group may be faster. Most of that search ran on a quicker network that we taught to copy the potential, which then refined the lowest. All structures are closed shells, so no path by way of radicals, or of the solid's own electrons and holes, was searched.", "structures_and_vibrations": "B3LYP-D4 in PySCF, in a C-PCM continuum of water with SMD's radii (but at least 2 Å for metals), then converged the lowest candidates, followed each saddle downhill to both its ends by relaxations in short steps, and gave the vibrations, by differences of its forces. Its basis is def2-SVP on H to F, and def2-TZVP on heavier atoms without the main groups' f functions, with diffuse functions on N, chalcogens and halogens. Every structure, vibration and energy here is from DFT or beyond. ", "energies": "Final energies are single points by PySCF, in the def2-TZVPD basis with density fitting, in SMD's continuum of water at 25 °C, with SMD18's radii for Br and I and at least 2 Å for each metal. Elements past Kr have def2's scalar-relativistic core potentials, and there is no other relativity, no spin–orbit coupling and no counterpoise correction. The second continuum is C-PCM, with 1.2 times the van der Waals radii (1.32 Å for H, and at least 2.4 Å for metals) and no surface tensions. The values in a vacuum are on the same structures. There most ions with two or more negative charges don't bind their last electrons, which only the basis holds in. CCSD(T) is a composite estimate of its basis limit in a vacuum, with ωB97M-V's solvation energy added: Hartree–Fock in quadruple zeta, MP2's correlation extrapolated from triple and quadruple zeta (both by PySCF), and Psi4's DLPNO-CCSD(T) less its local MP2 in triple zeta, with its normal cut-offs, but for a tight one on pairs and looser ones on triples. The bases are jun-cc-pV(n+d)Z for H, B to F and Al to Cl, cc-pwCVnZ for the d block, and aug-cc-pwCVnZ less its highest diffuse shell for the heavier p block, with core potentials from Cu on. The d block's outer cores and the heavier p block's d shells are correlated, and other cores are frozen. On 14 small reactions of ours, the local approximation was 0.014 eV (0.6% of their mean size) from canonical CCSD(T) on average, and at most 0.04 eV (3%), and bound every complex a little too weakly.", "charges_and_bond_orders": "Charges, Wiberg's bond orders (both in intrinsic atomic orbitals) and frontier levels are ωB97M-V's in SMD. Atoms are numbered by their lines in that point's own structure, and angles are in degrees.", "free_energies": "A free energy adds to each method's energy the zero-point and thermal terms of a rigid rotor and harmonic oscillator, with Grimme's free-rotor entropy for soft modes, at 1 mol/L. Each state is the lowest arrangement that was found for it, with no symmetry number or entropy of conformers, so values are for one bond. Changes of conformer and of hydrogen bonds, the moves of protons away from an intermediate's centre or within the reactants' and products' complexes, and a metal's uptake of water are all taken to be fast.", "barriers_and_rates": "The barrier is the largest rise in free energy along the path, from the separate reactants, their complex, or any intermediate that is reached before that rise's top. B3LYP-D4, with estimated thermal terms, judges which minima off the path are so reached. But where such a minimum seemed deep enough to raise the barrier, and its way in lay within about 30 kJ/mol of that top, ωB97M-V at 25 °C settles it for all methods. Every method's barrier is along the path that is lowest by ωB97M-V, which needn't be its own lowest. Rates are Eyring's, with no tunnelling or recrossing. The continuum is that of pure water at 25 °C at every temperature, which is a rough stand-in for a hot or concentrated bath, and its own entropy is counted in the energy. Bringing molecules together costs a gas's entropy here, so a barrier from the separate reactants probably grows too fast with temperature, by roughly 15 kJ/mol in 100 K, and these rates give no reliable activation energy."}, "known_errors": "These calculations missed their check against measurements, in every method. On 31 measured rates of molecules in water, ωB97M-V's barriers are 13 kJ/mol (17%) off on average, which is over a hundredfold in rate. It orders 49 of 53 clearly different pairs of molecules' rates rightly, but its differences are about as far off as the measured ones are large. Against 19 etch rates of Si, Ge and their compounds, each taken as one site's barrier, it's 27 kJ/mol (30%) off, and orders only 16 of 21 clear pairs rightly, so it doesn't predict selectivities. Its 22 activation energies are 30 kJ/mol (51%) too low on average. No molecule tested an oxidation, fluoride's attack on Si, or any bond of Si or Ge but Si–O, and nothing tested HfO₂, ZrO₂, a low-k film or any III–V compound but AlN. For Si–Si and Si–H bonds, ωB97M-V's barriers are 4 kJ/mol (5%) off on average against five etch rates of silicon, in baths with no oxidant. The products' complex is the lowest oxidised form that was found, which may lie further steps beyond the last saddle. The search sought only the transfer of the oxidant's O, and not of its Cl, which may be much faster. In our own tests, three new searches in place of the one, with an earlier and less thorough way of following them up, moved 102 barriers by 4 kJ/mol (6%) on average, 13 of them by over 10, and by at most 26. Converging and vibrating the structures again in a triple-zeta basis on every atom moved 21 smaller cases' barriers by 1.2 kJ/mol (1.4%) on average, and by at most 4. The forces leave out the grid's response. Adding it, on a finer grid, moved 34 structures' free energies by 0.3 kJ/mol on average (0.4% of a typical barrier), and by at most 3.", "separate_reactants": {"about": "The zero of every level is the cluster alone at 1 mol/L, and the etchant together with its waters at 1 mol/L, each in the continuum.", "cluster": {"centre": "Si2", "centre's_charge": 0.2, "centre's_neighbours": [{"atoms": "Si2–Si3", "group": "SiH₃, which leaves", "length_ang": 2.348, "bond_order": 1.01, "charge": 0.4}, {"atoms": "Si2–Si1", "group": "SiH₃", "length_ang": 2.347, "bond_order": 1.01, "charge": 0.4, "angle_from_the_leaving_atom": 111}, {"atoms": "Si2–H7", "group": "H", "length_ang": 1.489, "bond_order": 0.96, "charge": -0.11, "angle_from_the_leaving_atom": 110}, {"atoms": "Si2–H8", "group": "H", "length_ang": 1.489, "bond_order": 0.96, "charge": -0.11, "angle_from_the_leaving_atom": 110}], "highest_filled_eV": -9.796, "lowest_empty_eV": 1.121}, "etchant_with_its_waters": {"molecules": "OCl⁻ + 3 H₂O", "highest_filled_eV": -9.177, "imaginary_modes_counted_as_real_per_cm": ["35i"]}}, "mechanism": "oxidation in several steps", "lowest_path_found": [{"point": "the reactants' complex", "molecules": "Si₃H₈ + OCl⁻ + 3 H₂O", "free_energy_at_25_C_kJ_per_mol": {"ωB97M-V": 39.5, "PBE0-D3(BJ)": 43.2, "r²SCAN-D4": 39.8, "LC-ωPBE-D3(BJ)": 44.3, "CCSD(T)": 44.6, "ωB97M-V in C-PCM": 37.3}, "energy_without_thermal_terms_by_ωB97M-V_kJ_per_mol": -28.6, "centre": "Si2", "centre's_charge": 0.21, "centre's_neighbours": [{"atoms": "Si2–Si3", "group": "SiH₃, which leaves", "length_ang": 2.342, "bond_order": 1.0, "charge": 0.41}, {"atoms": "Si2–Si1", "group": "SiH₃", "length_ang": 2.342, "bond_order": 1.0, "charge": 0.41, "angle_from_the_leaving_atom": 111}, {"atoms": "Si2–H12", "group": "H", "length_ang": 1.485, "bond_order": 0.96, "charge": -0.12, "angle_from_the_leaving_atom": 111}, {"atoms": "Si2–H13", "group": "H", "length_ang": 1.498, "bond_order": 0.93, "charge": -0.14, "angle_from_the_leaving_atom": 109}]}, {"point": "saddle 1", "what": "Between the two ends of its descents, Si2–O4 forms.", "unstable_mode_per_cm": "63i", "that_mode_mostly_changes": ["Si2–O4"], "free_energy_at_25_C_kJ_per_mol": {"ωB97M-V": 51.3, "PBE0-D3(BJ)": 55.3, "r²SCAN-D4": 52.8, "LC-ωPBE-D3(BJ)": 57.3, "CCSD(T)": 58.8, "ωB97M-V in C-PCM": 51.8}, "energy_without_thermal_terms_by_ωB97M-V_kJ_per_mol": -10.0, "centre": "Si2", "centre's_charge": 0.26, "centre's_neighbours": [{"atoms": "Si2–Si3", "group": "SiH₃, which leaves", "length_ang": 2.339, "bond_order": 1.0, "charge": 0.39}, {"atoms": "Si2–Si1", "group": "SiH₃", "length_ang": 2.343, "bond_order": 0.99, "charge": 0.39, "angle_from_the_leaving_atom": 119}, {"atoms": "Si2–O4", "group": "O(Cl)", "length_ang": 2.424, "bond_order": 0.13, "charge": -0.78, "hydrogen_bonds_accepted": 1, "angle_from_the_leaving_atom": 87}, {"atoms": "Si2–H12", "group": "H", "length_ang": 1.484, "bond_order": 0.95, "charge": -0.13, "angle_from_the_leaving_atom": 116}, {"atoms": "Si2–H13", "group": "H", "length_ang": 1.524, "bond_order": 0.86, "charge": -0.2, "angle_from_the_leaving_atom": 98}]}, {"point": "intermediate 1", "what": "an adduct", "molecules": "Si₃H₈OCl⁻ + 3 H₂O", "free_energy_at_25_C_kJ_per_mol": {"ωB97M-V": 44.4, "PBE0-D3(BJ)": 47.0, "r²SCAN-D4": 42.2, "LC-ωPBE-D3(BJ)": 53.4, "CCSD(T)": 51.1, "ωB97M-V in C-PCM": 44.2}, "energy_without_thermal_terms_by_ωB97M-V_kJ_per_mol": -16.2, "centre": "Si2", "centre's_charge": 0.36, "centre's_neighbours": [{"atoms": "Si2–Si3", "group": "SiH₃, which leaves", "length_ang": 2.345, "bond_order": 0.98, "charge": 0.35}, {"atoms": "Si2–Si1", "group": "SiH₃", "length_ang": 2.359, "bond_order": 0.94, "charge": 0.35, "angle_from_the_leaving_atom": 120}, {"atoms": "Si2–O4", "group": "O(Cl)", "length_ang": 1.993, "bond_order": 0.29, "charge": -0.74, "hydrogen_bonds_accepted": 1, "angle_from_the_leaving_atom": 94}, {"atoms": "Si2–H12", "group": "H", "length_ang": 1.493, "bond_order": 0.92, "charge": -0.16, "angle_from_the_leaving_atom": 118}, {"atoms": "Si2–H13", "group": "H", "length_ang": 1.562, "bond_order": 0.77, "charge": -0.26, "angle_from_the_leaving_atom": 91}]}, {"point": "saddle 2", "what": "Between the two ends of its descents, Si3–O4 forms, Si2–Si3 breaks and O4–Cl5 breaks.", "unstable_mode_per_cm": "217i", "that_mode_mostly_changes": ["O4–Cl5", "Si3–O4", "Si2–O4"], "free_energy_at_25_C_kJ_per_mol": {"ωB97M-V": 60.1, "PBE0-D3(BJ)": 52.6, "r²SCAN-D4": 36.6, "LC-ωPBE-D3(BJ)": 81.4, "CCSD(T)": 63.4, "ωB97M-V in C-PCM": 59.1}, "energy_without_thermal_terms_by_ωB97M-V_kJ_per_mol": -1.4, "centre": "Si2", "centre's_charge": 0.52, "centre's_neighbours": [{"atoms": "Si2–Si3", "group": "SiH₃, which leaves", "length_ang": 2.407, "bond_order": 0.82, "charge": 0.32}, {"atoms": "Si2–Si1", "group": "SiH₃", "length_ang": 2.452, "bond_order": 0.81, "charge": 0.23, "angle_from_the_leaving_atom": 89}, {"atoms": "Si2–O4", "group": "O(Cl)", "length_ang": 1.836, "bond_order": 0.41, "charge": -0.71, "hydrogen_bonds_accepted": 1, "angle_from_the_leaving_atom": 77}, {"atoms": "Si2–H12", "group": "H", "length_ang": 1.496, "bond_order": 0.89, "charge": -0.18, "angle_from_the_leaving_atom": 126}, {"atoms": "Si2–H13", "group": "H", "length_ang": 1.496, "bond_order": 0.9, "charge": -0.17, "angle_from_the_leaving_atom": 121}], "other_changing_bonds": [{"atoms": "Si3–O4", "length_ang": 2.682, "bond_order": 0.1}, {"atoms": "O4–Cl5", "length_ang": 1.825, "bond_order": 0.87}]}, {"point": "the products' complex", "molecules": "Si₃H₈O + Cl⁻ + 3 H₂O", "free_energy_at_25_C_kJ_per_mol": {"ωB97M-V": -445.4, "PBE0-D3(BJ)": -414.9, "r²SCAN-D4": -427.0, "LC-ωPBE-D3(BJ)": -432.3, "CCSD(T)": -442.0, "ωB97M-V in C-PCM": -451.5}, "energy_without_thermal_terms_by_ωB97M-V_kJ_per_mol": -520.7, "centre": "Si2", "centre's_charge": 0.85, "centre's_neighbours": [{"atoms": "Si2–Si3", "group": "SiH₃(O), which leaves", "length_ang": 3.175, "bond_order": 0, "charge": 1.02}, {"atoms": "Si2–Si1", "group": "SiH₃", "length_ang": 2.355, "bond_order": 0.96, "charge": 0.34}, {"atoms": "Si2–O4", "group": "O(Si)", "length_ang": 1.651, "bond_order": 0.72, "charge": -1.01, "hydrogen_bonds_accepted": 0}, {"atoms": "Si2–H12", "group": "H", "length_ang": 1.481, "bond_order": 0.91, "charge": -0.17}, {"atoms": "Si2–H13", "group": "H", "length_ang": 1.491, "bond_order": 0.9, "charge": -0.17}]}], "barrier": {"at_25_C_kJ_per_mol": {"ωB97M-V": 60.1, "PBE0-D3(BJ)": 55.3, "r²SCAN-D4": 52.8, "LC-ωPBE-D3(BJ)": 81.4, "CCSD(T)": 63.4, "ωB97M-V in C-PCM": 59.1}, "range_over_the_methods_kJ_per_mol": 28.6, "that_range_as_percent_of_ωB97M-V's_barrier": 48, "by_ωB97M-V_it_runs": "from the separate reactants to saddle 2", "its_parts_by_ωB97M-V_kJ_per_mol": {"energy_in_a_vacuum": -63.4, "the_continuum": 61.9, "zero_point_energy": 7.1, "thermal_enthalpy": -0.7, "minus_T_times_entropy": 55.2}, "the_same_rise_by_the_structures'_B3LYP-D4_kJ_per_mol": 64.3}, "rates": [{"celsius": 25, "barrier_by_ωB97M-V_kJ_per_mol": 60.1, "log10_of_the_rate_per_second_with_1_mol_per_L_of_etchant": {"ωB97M-V": 2.3, "PBE0-D3(BJ)": 3.1, "r²SCAN-D4": 3.5, "LC-ωPBE-D3(BJ)": -1.5, "CCSD(T)": 1.7, "ωB97M-V in C-PCM": 2.4}, "log10_of_the_dilute_rate_constant_from_the_separate_reactants_by_ωB97M-V_L_per_mol_s": 2.3}, {"celsius": 80, "barrier_by_ωB97M-V_kJ_per_mol": 69.8, "log10_of_the_rate_per_second_with_1_mol_per_L_of_etchant": {"ωB97M-V": 2.5, "PBE0-D3(BJ)": 3.2, "r²SCAN-D4": 3.6, "LC-ωPBE-D3(BJ)": -0.6, "CCSD(T)": 2.0, "ωB97M-V in C-PCM": 2.7}}], "another_path": {"mechanism": "oxidation in one step", "points": ["the reactants' complex", {"point": "saddle 3", "what": "Between the two ends of its descents, Si2–O4 forms, Si3–O4 forms, Si2–Si3 breaks and O4–Cl5 breaks.", "unstable_mode_per_cm": "354i", "that_mode_mostly_changes": ["O4–Cl5", "Si2–O4", "Si3–O4"], "free_energy_at_25_C_kJ_per_mol": {"ωB97M-V": 61.0, "PBE0-D3(BJ)": 53.7, "r²SCAN-D4": 31.7, "LC-ωPBE-D3(BJ)": 84.0, "CCSD(T)": 60.5, "ωB97M-V in C-PCM": 58.9}, "energy_without_thermal_terms_by_ωB97M-V_kJ_per_mol": -7.1, "centre": "Si2", "centre's_charge": 0.15, "centre's_neighbours": [{"atoms": "Si2–Si3", "group": "SiH₃(O), which leaves", "length_ang": 2.427, "bond_order": 0.79, "charge": 0.61}, {"atoms": "Si2–Si1", "group": "SiH₃", "length_ang": 2.347, "bond_order": 1.01, "charge": 0.39, "angle_from_the_leaving_atom": 104}, {"atoms": "Si2–O4", "group": "O(Cl)(Si)", "length_ang": 2.703, "bond_order": 0.11, "charge": -0.69, "hydrogen_bonds_accepted": 2, "angle_from_the_leaving_atom": 41}, {"atoms": "Si2–H12", "group": "H", "length_ang": 1.493, "bond_order": 0.95, "charge": -0.12, "angle_from_the_leaving_atom": 105}, {"atoms": "Si2–H13", "group": "H", "length_ang": 1.49, "bond_order": 0.94, "charge": -0.13, "angle_from_the_leaving_atom": 124}], "other_changing_bonds": [{"atoms": "Si3–O4", "length_ang": 1.832, "bond_order": 0.41}, {"atoms": "O4–Cl5", "length_ang": 1.86, "bond_order": 0.84}]}, "the products' complex"], "barrier_at_25_C_kJ_per_mol": {"ωB97M-V": 61.0, "PBE0-D3(BJ)": 53.7, "r²SCAN-D4": 39.8, "LC-ωPBE-D3(BJ)": 84.0, "CCSD(T)": 60.5, "ωB97M-V in C-PCM": 58.9}}, "net_reaction": {"about": "That bond's reaction with the neutral reagent, between separate molecules in the continuum with no explicit water, each at 1 mol/L but for water, which is pure. The path's own products may differ from these, as by taking up water. Against eight measured equilibria, ωB97M-V's net reactions are 28 kJ/mol (109%) too favourable for the four in which HF replaces a borate's OH, and 6 (47%) off on average for the rest.", "smiles": "OCl + [SiH3][SiH2][SiH3] >> Cl + [SiH3]O[SiH2][SiH3]", "free_energy_at_25_C_kJ_per_mol": {"ωB97M-V": -405.2, "PBE0-D3(BJ)": -379.7, "r²SCAN-D4": -394.8, "LC-ωPBE-D3(BJ)": -398.3, "CCSD(T)": -408.0, "ωB97M-V in C-PCM": -410.0}, "energy_without_thermal_terms_by_ωB97M-V_kJ_per_mol": -410.5}, "other_saddles_or_held_points": {"about": "These are the structures' own B3LYP-D4 energies, with no thermal terms, above the reactants' complex. None is on the paths above.", "list": [{"between": ["the products' complex", "an intermediate with the bond whole"], "is_a_saddle": true, "energy_kJ_per_mol": 13.6, "changing_bonds_ang": ["Si–Si 2.43", "Si–O 2.70", "Si–O 1.83", "O–Cl 1.86"]}, {"between": ["the reactants' complex", "an intermediate with the bond whole"], "is_a_saddle": true, "energy_kJ_per_mol": 22.1, "changing_bonds_ang": ["Si–O 2.44"]}]}, "starts_in_the_search": 8434, "series": ["Si–SiH₃, with H or SiH₃ on the centre, in which what changes is the number of SiH₃ groups on the centre", "Si(SiH₃)–SiH₃, with H or OH on the centre, in which what changes is the number of OH groups on the centre", "Si(SiH₃)–SiH₃, with H or F on the centre, in which what changes is the number of F groups on the centre", "MH₂ with two M′H₃ groups, one of which leaves, in which what changes is the elements M and M′", "SiH₂(SiH₃)–SiH₃ with each etchant"], "structures_ang": {"the separate cluster": ["Si 0.111 -1.782 0.814", "Si -0.860 0.305 0.353", "Si 0.521 1.559 -1.073", "H 0.327 -2.533 -0.451", "H 1.427 -1.596 1.481", "H -0.759 -2.597 1.703", "H -2.189 0.105 -0.289", "H -1.071 1.049 1.626", "H -0.070 2.893 -1.359", "H 0.709 0.839 -2.360", "H 1.854 1.757 -0.445"], "the reactants' complex": ["Si 0.867 2.119 1.484", "Si -1.095 1.415 0.417", "Si -2.164 -0.275 1.636", "O 0.661 -0.801 0.354", "Cl 1.461 -1.725 1.535", "O 0.627 -1.032 -3.424", "O 2.397 -0.072 -1.476", "O -0.582 -2.413 -1.305", "H 2.031 2.111 0.560", "H 0.727 3.517 1.988", "H 1.185 1.267 2.658", "H -0.828 0.988 -0.981", "H -2.025 2.584 0.305", "H -2.494 -1.448 0.784", "H -3.452 0.216 2.208", "H -1.333 -0.735 2.776", "H 1.304 -0.608 -2.849", "H 0.100 -1.554 -2.779", "H 1.760 -0.321 -0.732", "H 2.524 0.884 -1.386", "H -1.531 -2.302 -1.152", "H -0.137 -1.816 -0.623"], "saddle 1": ["Si 1.986 -1.815 0.569", "Si 0.162 -1.151 1.881", "Si -0.651 1.032 1.675", "O -0.926 -1.599 -0.238", "Cl -2.622 -1.688 -0.118", "O -0.360 0.162 -2.027", "O 1.883 1.593 -1.307", "O -2.317 2.081 -2.219", "H 3.176 -0.990 0.923", "H 2.335 -3.229 0.894", "H 1.807 -1.733 -0.902", "H -0.829 -2.187 2.265", "H 0.902 -0.974 3.203", "H -1.302 1.462 2.947", "H -1.618 1.272 0.576", "H 0.503 1.955 1.465", "H -0.596 -0.548 -1.329", "H -0.205 -0.321 -2.852", "H 1.710 1.904 -0.406", "H 1.080 1.070 -1.548", "H -1.623 1.380 -2.154", "H -2.494 2.325 -1.299"], "intermediate 1": ["Si 1.935 -1.806 0.471", "Si -0.011 -1.198 1.658", "Si -0.668 1.052 1.729", "O -0.932 -1.570 -0.070", "Cl -2.656 -1.583 -0.048", "O -0.293 0.121 -2.027", "O 1.882 1.676 -1.295", "O -2.333 1.980 -2.233", "H 2.992 -0.792 0.753", "H 2.439 -3.099 1.024", "H 1.876 -1.974 -1.007", "H -0.918 -2.203 2.288", "H 0.868 -1.002 2.935", "H -1.282 1.397 3.046", "H -1.615 1.518 0.678", "H 0.552 1.907 1.608", "H -0.521 -0.546 -1.317", "H -0.108 -0.398 -2.824", "H 1.772 1.857 -0.350", "H 1.111 1.109 -1.532", "H -1.615 1.306 -2.174", "H -2.478 2.249 -1.314"], "saddle 2": ["Si -1.823 -0.836 -1.951", "Si -1.364 -0.464 0.429", "Si -0.849 1.830 -0.083", "O -0.898 0.226 2.066", "Cl -1.133 -0.814 3.547", "O 2.220 -0.031 -2.069", "O 1.815 0.593 2.341", "O 2.591 -1.202 0.412", "H -0.582 -0.818 -2.797", "H -2.731 0.157 -2.611", "H -2.449 -2.172 -2.231", "H -0.394 -1.602 0.480", "H -2.740 -0.862 0.863", "H 0.044 2.646 0.785", "H -0.282 1.901 -1.460", "H -2.167 2.529 -0.132", "H 1.308 -0.232 -2.327", "H 2.324 -0.448 -1.181", "H 2.031 1.503 2.084", "H 0.832 0.529 2.251", "H 2.339 -0.546 1.110", "H 1.906 -1.887 0.473"], "the products' complex": ["Si -0.990 -0.458 2.507", "Si 0.540 0.871 1.308", "Si 2.665 -1.361 0.548", "O 1.917 0.057 0.902", "Cl -0.610 -1.691 -0.772", "O -2.909 0.396 -1.030", "O -1.384 2.054 -2.735", "O 0.847 0.318 -2.662", "H -0.526 -1.862 2.629", "H -1.125 0.081 3.893", "H -2.344 -0.433 1.898", "H -0.074 1.477 0.103", "H 0.985 1.997 2.178", "H 4.053 -1.253 1.069", "H 2.731 -1.577 -0.914", "H 2.001 -2.506 1.211", "H -2.208 -0.290 -0.903", "H -3.052 0.762 -0.143", "H -1.971 1.550 -2.129", "H -0.562 1.517 -2.752", "H 0.438 -0.346 -2.055", "H 1.577 0.698 -2.149"], "saddle 3": ["Si 0.312 -2.990 0.495", "Si 1.266 -0.902 0.008", "Si 0.845 0.432 1.992", "O -0.212 1.242 0.733", "Cl -1.249 2.686 1.278", "O 0.666 2.544 -1.572", "O -1.568 1.384 -2.887", "O -2.384 0.016 -0.546", "H 0.595 -3.395 1.898", "H 0.801 -4.076 -0.400", "H -1.167 -2.906 0.334", "H 2.750 -1.056 -0.047", "H 0.825 -0.527 -1.364", "H -0.286 0.132 2.922", "H 1.583 1.680 2.355", "H 1.851 -0.552 2.638", "H 0.466 2.066 -0.733", "H 1.495 2.156 -1.889", "H -1.907 0.847 -2.138", "H -0.769 1.816 -2.515", "H -2.300 -0.949 -0.531", "H -1.615 0.351 -0.031"]}, "run_times": ["search by a learned potential (OrbMol-v2) plus a model of solvation, 4 runs (11 to 22 atoms): 46 to 1,071 s each on 16 vCPUs (AMD EPYC, Intel Xeon).", "convergence of saddles, with the descents to their ends, by B3LYP-D4 in C-PCM water, in PySCF, 5 runs (22 atoms): 217 to 808 s each on 8 vCPUs (AMD EPYC, Intel Xeon).", "relaxation of the lowest candidates by B3LYP-D4 in C-PCM water, in PySCF, 4 runs (22 atoms): 41 to 401 s each on 8 vCPUs (AMD EPYC, Intel Xeon).", "vibrations by B3LYP-D4 in C-PCM water, in PySCF, 6 runs (22 atoms): 346 to 510 s each on 16 vCPUs (AMD EPYC).", "def2-TZVPD single points in PySCF, in four functionals in SMD water, and in ωB97M-V also in C-PCM and a vacuum, 13 runs (2 to 22 atoms): 9 to 674 s each on 4 vCPUs (AMD EPYC, Intel Xeon).", "relaxation of the lowest candidates by B3LYP-D4 in C-PCM water, in PySCF, 5 runs (2 to 12 atoms): 16 to 142 s each on 4 vCPUs (AMD EPYC, Intel Xeon).", "vibrations by B3LYP-D4 in C-PCM water, in PySCF, 5 runs (2 to 12 atoms): 7 to 183 s each on 4 vCPUs (AMD EPYC).", "search by a learned potential (OrbMol-v2) plus a model of solvation, 2 runs (2 to 3 atoms): 9 to 51 s each on 4 vCPUs (AMD EPYC)."]}